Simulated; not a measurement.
{"formula": "LaSc3Ni8", "space_group": "P3m1", "property": "relaxed structure and formation energy", "method": {"name": "r²SCAN", "program": "dft", "known_error": "On alloys and other crystals with few anions or none in our tests, it missed measured formation enthalpies by 0.05 eV per atom and volumes by 1.5% on average. Its competing phases and elements may have used any of our builds. Put on one zero, their energies agreed within 0.13 meV per atom in nine of ten, but about one magnetic run in fifty ended in another state."}, "notes": ["A learned potential took the relaxation's first steps, and DFT finished it. No distortion of lower symmetry was looked for, except any that an order of spins or orbitals brings, so the crystal may be unstable against one.", "The hull is built from a list of measured and predicted phases of these elements, in the same method. Most of those were relaxed by a learned potential and then loosely by DFT, which in a few left the potential's cell as it was.", "In our tests the cohesive energies of 22 transition metals missed by 0.4 eV per atom on average, and a compound carries its elements' errors in proportion.", "The states at the Fermi level are averaged over about 0.1 eV.", "A label such as Sc1 counts that element's sites, in the structure's order.", "The formation energy is relative to double hcp La, hcp Sc (ferromagnetic in r²SCAN, unlike the real metal; the moments lower that metal by about 40 meV per Sc atom) and ferromagnetic fcc Ni.", "Our list of phases has no other structure of this formula, so none was compared."], "values": {"formation_energy_eV_per_atom": -0.376, "energy_above_hull_meV_per_atom": 59, "cohesive_energy_eV_per_atom": 4.81, "band_gap_eV": 0.0, "states_at_fermi_level_per_eV_per_atom": 0.7, "unenhanced_sommerfeld_coefficient_mJ_per_K2_per_mol_of_atoms": 1.64, "density_g_per_cm3": 7.25, "volume_Å3_per_atom": 14.19, "magnetic_order": "none", "dimensions_of_bonding": 3, "is_polar": true, "nearest_neighbours_Å": {"Ni–Ni": 2.4, "Sc–Ni": 2.76, "La–Ni": 2.9}, "neighbours": {"La": "12 Ni (3 at 2.90, 6 at 2.91 and 3 at 3.01 Å) and 4 Sc at 3.09 Å", "Sc1": "12 Ni (3 at 2.76, 3 at 2.87 and 6 at 2.90 Å), 3 Sc at 2.98 Å and 1 La at 3.09 Å", "Sc2": "12 Ni (3 at 2.80, 6 at 2.88 and 3 at 2.89 Å) and 4 Sc (1 at 2.92 and 3 at 2.98 Å)", "Sc3": "12 Ni (6 at 2.85, 3 at 2.91 and 3 at 3.11 Å), 1 Sc at 2.92 Å and 3 La at 3.09 Å", "Ni1": "6 Ni (3 at 2.40 and 3 at 2.42 Å) and 6 Sc (3 at 2.87 and 3 at 2.89 Å) [icosahedron]", "Ni2": "6 Ni (3 at 2.50 and 3 at 2.57 Å), 3 La at 2.90 Å and 3 Sc at 2.91 Å [icosahedron]", "Ni3": "6 Ni at 2.40 to 2.57 Å, 4 Sc (1 at 2.80, 2 at 2.90 and 1 at 3.11 Å) and 2 La at 2.91 Å [icosahedron]", "Ni4": "6 Ni at 2.42 to 2.50 Å, 5 Sc (1 at 2.76, 2 at 2.85 and 2 at 2.88 Å) and 1 La at 3.01 Å [icosahedron]"}, "lowest_mixture_of_other_formulas": [{"formula": "ScNi2", "space_group": "Fd-3m", "share_of_atoms": 0.75, "formation_energy_eV_per_atom": -0.488, "structure_is_from": "the Materials Project"}, {"formula": "La7Ni16", "space_group": "I-42m", "share_of_atoms": 0.213, "formation_energy_eV_per_atom": -0.278, "structure_is_from": "the Materials Project"}, {"formula": "LaNi", "space_group": "Cmcm", "share_of_atoms": 0.037, "formation_energy_eV_per_atom": -0.264, "structure_is_from": "the Materials Project"}], "energy_above_that_mixture_meV_per_atom": 59}, "structure": {"cell": {"a": 4.928, "c": 8.099}, "sites": [["La", "1a", 0, 0, 0], ["Sc", "1a", 0, 0, 0.381], ["Sc", "1b", "1/3", "2/3", 0.4896], ["Sc", "1b", "1/3", "2/3", 0.8498], ["Ni", "1c", "2/3", "1/3", 0.4294], ["Ni", "1c", "2/3", "1/3", 0.9281], ["Ni", "3d", 0.499, 0.501, 0.1917], ["Ni", "3d", 0.8319, 0.1681, 0.6727]], "relaxed_in": "r²SCAN", "before_relaxation": {"source": "a calculated one from the Alexandria database", "space_group": "P3m1", "cell": {"a": 4.972, "c": 8.174}, "sites": [["La", "1a", 0, 0, 0], ["Sc", "1a", 0, 0, 0.3805], ["Sc", "1b", "1/3", "2/3", 0.4887], ["Sc", "1b", "1/3", "2/3", 0.8492], ["Ni", "1c", "2/3", "1/3", 0.4296], ["Ni", "1c", "2/3", "1/3", 0.9277], ["Ni", "3d", 0.4986, 0.5014, 0.191], ["Ni", "3d", 0.8326, 0.1674, 0.6729]]}}, "notes_on_the_results": {"notes": ["No lower state came from starting with parallel or opposed spins."]}, "run_times": {"relaxation_and_ground_state": ["The learned potential PET-OMat, first guess at the structure, which DFT may not use (12 atoms): 10 s on 4 vCPUs (AMD EPYC).", "r²SCAN single point, 8 runs (12 atoms): from 9 s (240 k-points, light settings) to 26 s (75 k-points, spin-polarised) on 4 vCPUs (AMD EPYC), summing to 2.5 min.", "r²SCAN single point, 4 runs (24 atoms, spin-polarised, light settings): from 29 s (144 k-points) to 1.7 min (120 k-points) on 16 vCPUs (Intel Xeon), summing to 4.0 min.", "r²SCAN relaxation (12 atoms, 288 k-points, 4 steps): 8 s on 16 vCPUs (AMD EPYC).", "r²SCAN single point with band energies (12 atoms, 320 k-points, bands at 173 k-points): 16 s on 16 vCPUs (AMD EPYC).", "Together these used 80 vCPU-minutes."]}}